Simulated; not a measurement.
{"formula": "Dy6Mn23", "space_group": "Fm-3m", "property": "relaxed structure and formation energy", "method": {"name": "r²SCAN", "program": "our DFT code", "known_error": "On magnetic metals in our tests, it missed measured formation enthalpies by 0.08 eV per atom and volumes by 2% on average. Its competing phases and elements may have used any of our builds. Put on one zero, their energies agreed within 0.13 meV per atom in nine of ten, but about one magnetic run in fifty ended in another state."}, "notes": ["A learned potential took the relaxation's first steps, and DFT finished it. No distortion of lower symmetry was looked for, except any that an order of spins or orbitals brings, so the crystal may be unstable against one.", "The hull is built from a list of measured and predicted phases of these elements, in the same method. Most of those were relaxed by a learned potential and then loosely by DFT, which in a few left the potential's cell as it was.", "The states at the Fermi level are averaged over about 0.1 eV.", "A label such as Mn1 counts that element's sites, in the structure's order.", "Our list of phases has no other structure of this formula, so none was compared.", "Dy is calculated as trivalent, with its 4f electrons held in the core, so their moment and levels are left out. Its PAW file is pslibrary's, regenerated with an added f projector that was set by agreement with VASP.", "Holding 4f in the core leaves false steps in formation energy from one lanthanide to the next. The energy above the hull mostly cancels these steps. A frozen 4f shell overstates the lanthanides' contraction.", "r²SCAN can give a metal moments that are too large, or that the real one lacks, and can choose the wrong order.", "r²SCAN's large moments on Mn made several metals' volumes over 5% too large in our tests."], "values": {"formation_energy_eV_per_atom": -0.106, "energy_above_hull_meV_per_atom": 0, "band_gap_eV": 0.0, "states_at_fermi_level_per_eV_per_atom": 0.43, "unenhanced_sommerfeld_coefficient_mJ_per_K2_per_mol_of_atoms": 1.02, "density_g_per_cm3": 7.23, "volume_Å3_per_atom": 17.73, "magnetic_order_without_4f_moments": "ferrimagnetic", "kind_of_order_is_decided_in_this_method": true, "net_moment_without_4f_moments_μB_per_formula_unit": 34.89, "dimensions_of_bonding": 3, "is_polar": false, "nearest_neighbours_Å": {"Mn–Mn": 2.6, "Dy–Mn": 3.11}, "neighbours": {"Dy": "12 Mn (4 at 3.11, 4 at 3.21 and 4 at 3.23 Å) and 4 Dy at 3.67 Å", "Mn1": "8 Mn at 2.64 Å [cube]", "Mn2": "8 Mn (4 at 2.61 and 4 at 2.79 Å) and 4 Dy at 3.23 Å [icosahedron]", "Mn3": "10 Mn at 2.64 to 3.05 Å and 3 Dy at 3.11 Å", "Mn4": "9 Mn (3 at 2.60, 3 at 2.61 and 3 at 2.78 Å) and 3 Dy at 3.21 Å [icosahedron]"}, "lowest_mixture_of_other_formulas": [{"formula": "Dy2Mn7", "space_group": "C2", "share_of_atoms": 0.931, "formation_energy_eV_per_atom": -0.075, "structure_is_by_analogy": true}, {"formula": "Mn", "share_of_atoms": 0.069}], "energy_above_that_mixture_meV_per_atom": -36}, "structure": {"cell": {"a": 12.717}, "sites": [["Dy", "24e", 0.2958, 0, 0], ["Mn", "4a", 0, 0, 0], ["Mn", "24d", 0, 0.25, 0.25], ["Mn", "32f", 0.1198, 0.1198, 0.1198], ["Mn", "32f", 0.3223, 0.3223, 0.3223]], "relaxed_in": "r²SCAN", "before_relaxation": {"source": "a calculated one from the Materials Project", "space_group": "Fm-3m", "cell": {"a": 11.993}, "sites": [["Dy", "24e", 0.2962, 0, 0], ["Mn", "4a", 0, 0, 0], ["Mn", "24d", 0, 0.25, 0.25], ["Mn", "32f", 0.1219, 0.1219, 0.1219], ["Mn", "32f", 0.3224, 0.3224, 0.3224]]}}, "measured": ["The measured magnetic order is ferrimagnetic, from the saturation moment (DeSavage et al., Journal of Applied Physics, 1965). The calculation holds the 4f electrons of Dy in the core, and so leaves out their moments.", "A real order can be non-collinear, or repeat over a longer distance than any of the few arrangements that are calculated."], "notes_on_the_results": {"notes": ["The formation energy is relative to hcp Dy (taken without spin, though weak 5d moments would lower that metal by about 20 meV per atom in r²SCAN with 4f frozen) and antiferromagnetic δ-Mn (lower in r²SCAN than its usual form)."]}, "run_times": {"relaxation_and_ground_state": ["The learned potential PET-OMat, first guess at the structure, which DFT may not use (29 atoms): 10 s on 4 vCPUs (Intel Xeon).", "Our DFT code, r²SCAN single point, with its SCF unconverged (29 atoms, 3×3×3 k-mesh, spin-polarised): 4.1 min on 4 vCPUs (Intel Xeon).", "Our DFT code, r²SCAN single point (29 atoms, 3×3×3 k-mesh, spin-polarised): 4.3 min on 16 vCPUs (AMD EPYC).", "Our DFT code, r²SCAN relaxation, 4 runs (29 atoms, 5×5×5 k-mesh, spin-polarised): from 22 s (2 steps) to 2.0 min (7 steps) on 16 vCPUs (AMD EPYC), summing to 5.0 min.", "Our DFT code, r²SCAN single point, 82 runs (spin-polarised): from 9 s to 1.7 min (both of those: 29 atoms, 4×4×4 k-mesh, light settings) on 16 vCPUs, summing to 51 min.", "Our DFT code, r²SCAN single point with band energies, 2 runs (29 atoms, 6×6×6 k-mesh, spin-polarised): 47 s (bands at 19 k-points) and 54 s (bands at 32 k-points) on 16 vCPUs (AMD EPYC).", "Together these used 17 vCPU-hours."]}}